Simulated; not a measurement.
{"formula": "K4Ta2S11", "space_group": "P-1", "property": "orbital make-up of the electronic states", "method": {"name": "r²SCAN+rVV10, with Löwdin's projections of the states", "program": "our DFT code", "known_error": "In our tests on 61 crystals, our DFT code and VASP agreed within 0.05 eV on a centre and 1 point on a share nine times in ten, but another choice of orbitals often changes a share by 10 to 60% of itself, and typically moves a centre by 0.1 eV, or by 0.3 for an early metal's d and 0.7 for a metal's p."}, "notes": ["Our DFT code projects the states on free atoms' orbitals, made orthogonal by Löwdin's method, and our own script averages over energy, so counts and shares are approximate.", "A shell's centre is the mean energy of the middle 80% of its filled states, over all its element's atoms, and its marks are the means around their 10% and 90% points. Its count includes its share of the bonds, so a formally empty shell has one too.", "Energies are from the valence-band top, and states are counted down to −17 eV. A shell may have gaps between its marks, so its centre is a mean and needn't be a level. Weight in a distant band can pull a mark far out, and the centre too.", "The shares of the highest filled and the lowest empty state are means over any states that are degenerate with them. Those within 0.3 eV can differ, since a flatter band nearby can outweigh that state.", "The rest of the states lies in shells that aren't named, such as most elements' outer s, or in no orbital, as between the atoms. Most metals' empty p shells aren't projected on, so their neighbours' counts and shares take in part of that weight.", "These states are calculated without spin–orbit coupling, which would split Ta 5d.", "The remaining notes are on the crystal's structure and ground state.", "The gap in r²SCAN+rVV10 is typically 20 to 30% too narrow, by our tests."], "values": {"filled_shells": {"K 3p": {"electrons_per_atom": 6.0, "centre_eV": -13.2, "lower_mark_eV": -13.4, "upper_mark_eV": -13.0}, "Ta 5d": {"electrons_per_atom": 3.7, "centre_eV": null, "lower_mark_eV": null, "upper_mark_eV": -1.6}, "S 3p": {"electrons_per_atom": 4.5, "centre_eV": -2.71, "lower_mark_eV": -5.6, "upper_mark_eV": -0.4}}, "shares_within_0.3_eV_of_the_valence_band_top_percent": {"S 3p": 96, "Ta 5d": 1, "the rest": 3}, "shares_within_0.3_eV_of_the_conduction_band_bottom_percent": {"Ta 5d": 50, "S 3p": 36, "the rest": 13}, "shares_of_the_highest_filled_state_percent": {"S 3p": 96, "Ta 5d": 1, "the rest": 3}, "shares_of_the_lowest_empty_state_percent": {"Ta 5d": 52, "S 3p": 32, "the rest": 15}}, "structure": {"cell": {"a": 7.424, "b": 11.392, "c": 11.392, "alpha": 68.21, "beta": 86.92, "gamma": 82.06}, "sites": [["K", "2i", 0.0344, 0.2987, 0.1782], ["K", "2i", 0.2384, 0.8628, 0.5081], ["K", "2i", 0.2535, 0.828, 0.0678], ["K", "2i", 0.2952, 0.4611, 0.3887], ["Ta", "2i", 0.1585, 0.3618, 0.806], ["Ta", "2i", 0.251, 0.1342, 0.6646], ["S", "2i", 0.0129, 0.3157, 0.6369], ["S", "2i", -0.0071, 0.9995, 0.253], ["S", "2i", 0.1023, 0.5759, 0.1108], ["S", "2i", 0.173, 0.1269, 0.9138], ["S", "2i", 0.2207, 0.5626, 0.6363], ["S", "2i", 0.2684, 0.8978, 0.7665], ["S", "2i", 0.2803, 0.1569, 0.4594], ["S", "2i", 0.3294, 0.2161, 0.9932], ["S", "2i", 0.3485, 0.5219, 0.8094], ["S", "2i", 0.456, 0.2901, 0.6718], ["S", "2i", 0.4408, 0.9028, 0.2571]], "relaxed_in": "r²SCAN+rVV10", "starting_structure": "a calculated one from the Materials Project"}, "ground_state": {"method": "r²SCAN+rVV10", "program": "our DFT code", "energy_above_hull_meV_per_atom": 0, "magnetic_order": "none"}, "notes_on_the_results": {"notes": ["Part of Ta 5d lies far down, among the s bands, which pull its lower mark down to −10.6 eV, and can pull its centre too, which comes out at −3.63 eV, so neither is given as a value.", "The highest energy at which K 3p holds most of the states is −12.96 eV, and the next band begins 0.90 eV above that."]}, "run_times": {"this_property": ["Our DFT code, r²SCAN+rVV10 single point with density of states (34 atoms, 36 k-points, 288-point k-mesh for the density of states): 4.2 min on 16 vCPUs (AMD EPYC)."]}}